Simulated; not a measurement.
{"material": "amorphous SiO₂/largely crystalline HfO₂ with an oxide layer of 75% Sr and 25% Ho", "family": "dipole layers between amorphous silica and largely crystalline hafnia", "design": {"dopant": "Sr", "codopant": "Ho", "share": 25}, "added_cations_1e14_per_cm2": {"Ho": 1.81, "Sr": 5.44}, "method": "Learned potentials made this structure. NEP89 quenched the two films, and PET-MAD relaxed them, and then, with every mass set to 25 u, melted the middle of the stack at 5000 K, held it at 3200 K for 4.5 ps, cooled it to 1400 K in 9 ps and then to 100 K, and relaxed it. r²SCAN in our DFT code at 500 eV (PAW, Γ point, dipole correction) then relaxed it for up to 12 steps, towards 0.12 eV/Å. Atoms tagged 0 stayed where the potentials put them, and those tagged 2 moved as one body. The undoped stacks' and crystalline oxides' values were calculated beforehand in our DFT code, with the same PAW files. A threshold shift is the vacuum step of a blank, which is the same stack with a layer of HfO₂, less this stack's. The learned potential is poor for open 4f shells, so it melted Y in place of Ho, and only the DFT relaxation tells the two apart. There Ho is trivalent, with its 4f electrons held in the core, so their levels are left out of the gap.", "check_against_measurements": "This method missed its check: for six elements, differences between mean shifts were 0.32 V off, where 0.25 was allowed and predicting no change gives 0.44. That supports a large change's direction, and not its size. The other quantities are unchecked. No measured shift was compared for Ho. Measured with Sr alone, in other stacks: the most negative of five caps of unknown dose (Kirsch et al., Applied Physics Letters, 2008), whose shifts were 0.25 to 0.6 V in size (Sivasubramani et al., VLSI Symposium 2007).", "limits": "There is no silicon channel, gate metal or fixed charge, and the layer was put at the interface by hand. The potentials have no explicit long-range electrostatics. PET-MAD's energies favour large dipoles more than r²SCAN's do, so it probably exaggerates differences between layers. The slab's free faces can set its gap. The melt's height is fixed by an assumed volume for each oxide, which the added thickness mostly repeats.", "note": "This is one small glass. Its step scatters from glass to glass by 0.6 to 1.2 V, depending on the layer, so only the mean of many is a prediction. A state's shares are as our DFT code divides it among the atoms, and another division would give other shares.", "caution": "Some of these results are doubtful; see the notes after them.", "zero_of_the_shifts": "The blank only adds HfO₂ to HfO₂, which should shift nothing, yet its vacuum step lies 0.26 ± 0.05 V from that of the stack with no layer, for an unknown cause. So the zero of these shifts is unsure by about that much, and those from the blank were mostly more negative than the measured ones.", "threshold_shift_of_all_cells_V": {"mean": -0.954, "standard_error": 0.081, "cells": 128, "mean_from_the_stack_with_no_layer": -0.689}, "r2SCAN": {"vacuum_step_hafnia_less_silica_eV": -1.541, "slab_gap_eV": 3.997, "highest_filled_state_shares": {"O": 0.94, "Si": 0.03, "Hf": 0.01, "Ho": 0.0, "Sr": 0.02}, "lowest_empty_state_shares": {"O": 0.39, "Si": 0.0, "Hf": 0.61, "Ho": 0.0, "Sr": 0.0}, "threshold_shift_V": 0.041, "largest_force_left_eV_per_angstrom": 0.117, "dopants": {"Ho": {"effective_coordination_number": 5.67, "oxygen_bond_angstrom": 2.283, "share_of_its_oxygens_on_Si": 0.27, "share_of_its_oxygens_on_Hf": 0.73}, "Sr": {"effective_coordination_number": 5.0, "oxygen_bond_angstrom": 2.487, "share_of_its_oxygens_on_Si": 0.39, "share_of_its_oxygens_on_Hf": 0.65}}, "Si_O_Si_bridges": 44, "oxygens_on_one_Si": 8, "O_O_bonds": 0}, "structure_from_the_learned_potentials": {"cell_angstrom": [10.5, 10.5, 29.0], "elements": "O Si O O O O Si O O O Si O O O Si O O Si O Si O Si O O O Si O Si Si O Si Si O O O O Si O O O O O Si O O O O O Si Si Si Si O O O O O O O O Si O O Si Si Si O O Si O Si O O Hf O Hf Hf Hf Hf O Hf O Hf Hf O O Hf O Hf O Hf O Hf O O Hf O O O Hf O Hf O O O O O O O O O O Hf O O O O O O O O O O O Hf Hf Hf O Hf O O Hf O O O O Hf O Hf O Hf O O O Ho Sr O O Ho O Sr Sr O O O Sr O O Sr O Sr", "tags": "01010000100110100100010101110100001000111101111011010101101111101001001111221122122112121211222211111221222112212122211112221221111212111222212111111111111111111", "positions_angstrom": [[2.121, 7.28, 5.135], [7.041, 8.457, 9.707], [10.264, 1.556, 7.87], [3.103, 6.277, 16.051], [2.691, 8.242, 7.625], [8.355, 8.876, 6.69], [4.831, 10.38, 6.019], [0.05, 10.174, 5.909], [6.247, 4.563, 10.802], [6.27, 8.581, 8.258], [0.687, 0.964, 6.646], [5.199, 8.247, 12.317], [1.221, 2.11, 9.814], [10.127, 7.461, 5.506], [1.106, 8.921, 12.17], [0.096, 8.623, 7.922], [5.405, 4.219, 6.285], [5.535, 5.819, 10.087], [1.073, 3.748, 7.475], [0.381, 2.865, 8.629], [3.674, 9.359, 5.44], [9.991, 4.583, 10.812], [3.021, 3.514, 5.612], [8.686, 8.393, 9.733], [0.8, 4.905, 5.151], [4.252, 6.951, 15.12], [5.573, 6.325, 15.87], [6.068, 3.283, 11.8], [0.868, 6.426, 5.719], [9.022, 4.0, 12.034], [1.425, 3.586, 5.9], [3.498, 0.993, 8.241], [4.831, 1.484, 5.545], [4.603, 10.494, 7.611], [8.503, 2.282, 13.985], [6.742, 6.724, 6.528], [9.913, 8.779, 6.46], [4.023, 2.496, 7.844], [3.522, 0.794, 9.831], [1.696, 3.287, 15.106], [0.974, 4.648, 11.298], [9.243, 6.019, 10.551], [6.857, 8.356, 6.772], [4.168, 6.269, 10.903], [2.504, 8.072, 12.025], [9.78, 3.755, 9.408], [6.585, 7.023, 10.294], [1.055, 6.288, 7.338], [3.931, 7.303, 12.155], [9.874, 7.484, 10.391], [1.317, 7.613, 8.228], [0.965, 1.292, 11.198], [0.813, 2.128, 5.497], [2.325, 1.646, 12.06], [2.126, 0.716, 7.389], [6.91, 9.993, 13.302], [4.621, 2.696, 11.362], [6.137, 9.443, 5.776], [10.247, 8.02, 11.894], [0.914, 7.36, 9.773], [5.894, 9.729, 12.142], [4.586, 0.224, 12.169], [6.101, 3.809, 13.319], [5.452, 5.758, 6.898], [8.693, 2.414, 12.417], [3.242, 7.932, 6.107], [4.287, 6.706, 6.292], [6.535, 9.669, 10.632], [4.372, 2.923, 6.3], [5.309, 5.519, 8.505], [3.775, 1.333, 11.345], [10.019, 1.619, 11.847], [5.745, 1.582, 19.089], [9.566, 3.881, 19.616], [2.58, 3.376, 21.844], [4.331, 4.79, 22.33], [4.395, 5.5, 17.549], [7.644, 0.712, 18.431], [4.33, 10.037, 22.343], [6.085, 5.902, 22.049], [6.282, 8.35, 19.605], [9.579, 3.372, 21.848], [0.83, 4.787, 22.33], [2.445, 8.275, 19.698], [2.934, 1.652, 18.982], [2.58, 0.65, 22.047], [9.586, 8.738, 19.72], [4.329, 8.663, 23.815], [0.986, 0.64, 18.561], [7.827, 3.414, 23.802], [4.342, 0.28, 18.378], [6.167, 4.374, 17.932], [9.581, 2.121, 23.432], [2.58, 8.624, 21.86], [4.327, 3.418, 23.8], [0.832, 10.036, 22.343], [4.078, 0.907, 16.495], [10.477, 6.029, 14.389], [2.528, 9.649, 18.183], [2.882, 2.665, 16.465], [7.49, 1.279, 16.578], [7.832, 4.788, 22.333], [0.83, 6.222, 23.86], [9.569, 10.331, 18.376], [4.331, 0.979, 23.86], [6.078, 3.378, 21.846], [6.078, 8.625, 21.86], [0.883, 4.732, 20.23], [7.793, 4.733, 20.263], [0.831, 0.978, 23.861], [0.833, 3.416, 23.8], [7.752, 9.85, 20.229], [2.581, 7.369, 23.439], [4.333, 4.266, 20.09], [7.836, 6.222, 23.863], [9.58, 0.645, 22.052], [6.083, 0.65, 22.049], [0.524, 2.408, 19.34], [8.154, 2.417, 19.297], [4.494, 3.73, 16.07], [0.897, 9.896, 20.268], [9.582, 5.9, 22.045], [9.579, 8.621, 21.858], [4.331, 6.223, 23.859], [6.254, 3.472, 19.668], [7.829, 10.035, 22.345], [6.081, 2.126, 23.43], [0.516, 8.222, 16.328], [2.42, 3.474, 19.744], [8.202, 7.58, 15.405], [1.2, 1.252, 16.718], [2.582, 2.126, 23.429], [4.379, 9.404, 20.066], [2.579, 5.902, 22.044], [3.922, 6.416, 13.553], [9.515, 4.779, 17.883], [10.07, 7.857, 14.744], [7.831, 0.976, 23.865], [9.582, 7.368, 23.439], [0.831, 8.663, 23.815], [6.082, 7.371, 23.441], [4.304, 8.541, 15.131], [7.826, 8.662, 23.816], [8.148, 7.597, 18.963], [7.617, 6.041, 17.17], [6.536, 9.448, 15.501], [7.868, 4.518, 15.624], [2.628, 4.171, 17.869], [6.488, 2.981, 15.372], [1.056, 10.155, 11.112], [1.044, 6.142, 17.398], [7.818, 5.652, 13.54], [0.85, 9.263, 13.721], [7.279, 2.189, 11.592], [0.598, 7.516, 19.375], [1.93, 4.832, 13.382], [3.144, 6.712, 18.789], [5.707, 6.856, 18.488], [2.303, 9.758, 15.596], [6.153, 9.687, 18.062], [9.871, 2.973, 15.816]]}, "structure_after_r2SCAN": {"cell_angstrom": [10.5, 10.5, 29.0], "elements": "O Si O O O O Si O O O Si O O O Si O O Si O Si O Si O O O Si O Si Si O Si Si O O O O Si O O O O O Si O O O O O Si Si Si Si O O O O O O O O Si O O Si Si Si O O Si O Si O O Hf O Hf Hf Hf Hf O Hf O Hf Hf O O Hf O Hf O Hf O Hf O O Hf O O O Hf O Hf O O O O O O O O O O Hf O O O O O O O O O O O Hf Hf Hf O Hf O O Hf O O O O Hf O Hf O Hf O O O Ho Sr O O Ho O Sr Sr O O O Sr O O Sr O Sr", "tags": "01010000100110100100010101110100001000111101111011010101101111101001001111221122122112121211222211111221222112212122211112221221111212111222212111111111111111111", "positions_angstrom": [[2.121, 7.28, 5.135], [7.08, 8.474, 9.683], [10.264, 1.556, 7.87], [3.318, 6.337, 15.96], [2.691, 8.242, 7.625], [8.355, 8.876, 6.69], [4.831, 10.38, 6.019], [0.05, 10.174, 5.909], [6.331, 4.591, 10.777], [6.27, 8.581, 8.258], [0.687, 0.964, 6.646], [5.247, 8.315, 12.208], [1.268, 2.12, 9.78], [10.127, 7.461, 5.506], [1.19, 8.957, 12.118], [0.096, 8.623, 7.922], [5.405, 4.219, 6.285], [5.594, 5.832, 10.065], [1.073, 3.748, 7.475], [0.381, 2.865, 8.629], [3.674, 9.359, 5.44], [10.059, 4.58, 10.835], [3.021, 3.514, 5.612], [8.723, 8.384, 9.732], [0.8, 4.905, 5.151], [4.473, 6.971, 15.014], [5.793, 6.31, 15.72], [6.157, 3.302, 11.761], [0.868, 6.426, 5.719], [9.132, 3.973, 12.072], [1.425, 3.586, 5.9], [3.498, 0.993, 8.241], [4.831, 1.484, 5.545], [4.603, 10.494, 7.611], [8.551, 2.192, 13.943], [6.742, 6.724, 6.528], [9.913, 8.779, 6.46], [4.023, 2.496, 7.844], [3.565, 0.8, 9.831], [1.799, 3.41, 15.084], [1.059, 4.645, 11.255], [9.3, 6.027, 10.652], [6.857, 8.356, 6.772], [4.222, 6.284, 10.854], [2.556, 8.054, 11.983], [9.796, 3.758, 9.432], [6.641, 7.037, 10.275], [1.055, 6.288, 7.338], [4.012, 7.337, 12.084], [9.906, 7.494, 10.416], [1.317, 7.613, 8.228], [1.036, 1.296, 11.161], [0.813, 2.128, 5.497], [2.388, 1.669, 12.034], [2.126, 0.716, 7.389], [7.035, 10.005, 13.189], [4.694, 2.737, 11.326], [6.137, 9.443, 5.776], [10.302, 8.087, 11.892], [0.93, 7.358, 9.773], [5.969, 9.78, 12.071], [4.676, 0.292, 12.165], [6.221, 3.809, 13.28], [5.452, 5.758, 6.898], [8.758, 2.382, 12.386], [3.242, 7.932, 6.107], [4.287, 6.706, 6.292], [6.584, 9.726, 10.556], [4.372, 2.923, 6.3], [5.309, 5.519, 8.505], [3.844, 1.376, 11.323], [10.087, 1.592, 11.809], [5.956, 1.578, 19.014], [9.778, 3.911, 19.465], [2.801, 3.356, 21.692], [4.551, 4.77, 22.178], [4.6, 5.508, 17.427], [7.841, 0.723, 18.329], [4.551, 10.017, 22.192], [6.305, 5.882, 21.898], [6.492, 8.346, 19.457], [9.8, 3.352, 21.696], [1.051, 4.768, 22.178], [2.659, 8.29, 19.55], [3.133, 1.67, 18.844], [2.8, 0.63, 21.896], [9.802, 8.745, 19.554], [4.55, 8.644, 23.663], [1.195, 0.654, 18.412], [8.047, 3.395, 23.651], [4.552, 0.304, 18.248], [6.368, 4.343, 17.754], [9.802, 2.102, 23.28], [2.8, 8.604, 21.708], [4.547, 3.398, 23.649], [1.052, 10.016, 22.192], [4.293, 0.939, 16.378], [10.668, 6.14, 14.317], [2.752, 9.667, 18.044], [3.051, 2.704, 16.343], [7.659, 1.315, 16.496], [8.053, 4.768, 22.182], [1.05, 6.202, 23.709], [9.773, 10.363, 18.238], [4.551, 0.959, 23.708], [6.298, 3.358, 21.694], [6.298, 8.605, 21.708], [1.097, 4.738, 20.088], [7.999, 4.752, 20.113], [1.052, 0.958, 23.71], [1.054, 3.396, 23.649], [7.964, 9.839, 20.086], [2.801, 7.349, 23.287], [4.552, 4.28, 19.943], [8.056, 6.202, 23.712], [9.801, 0.625, 21.9], [6.303, 0.63, 21.898], [0.728, 2.445, 19.139], [8.368, 2.452, 19.124], [4.647, 3.754, 15.921], [1.106, 9.913, 20.115], [9.802, 5.88, 21.894], [9.799, 8.602, 21.707], [4.551, 6.203, 23.707], [6.471, 3.485, 19.514], [8.05, 10.016, 22.194], [6.301, 2.106, 23.279], [0.692, 8.277, 16.254], [2.629, 3.485, 19.602], [8.367, 7.605, 15.349], [1.41, 1.234, 16.564], [2.802, 2.106, 23.278], [4.595, 9.412, 19.933], [2.8, 5.882, 21.893], [4.075, 6.442, 13.468], [9.702, 4.808, 17.741], [10.222, 7.944, 14.679], [8.051, 0.957, 23.713], [9.802, 7.348, 23.287], [1.051, 8.643, 23.663], [6.303, 7.351, 23.289], [4.547, 8.559, 15.016], [8.046, 8.642, 23.665], [8.36, 7.618, 18.792], [7.816, 6.048, 17.049], [6.747, 9.512, 15.407], [8.071, 4.531, 15.497], [2.839, 4.201, 17.746], [6.651, 3.022, 15.32], [1.164, 10.165, 11.037], [1.234, 6.147, 17.234], [7.918, 5.722, 13.47], [0.99, 9.357, 13.659], [7.362, 2.208, 11.519], [0.814, 7.528, 19.235], [2.049, 4.907, 13.321], [3.366, 6.737, 18.66], [5.942, 6.834, 18.354], [2.537, 9.751, 15.494], [6.346, 9.693, 17.931], [9.997, 2.914, 15.725]]}, "notes_on_the_results": {"known_limit": "Where our DFT code holds a lanthanide's 4f shell in the core, it uses pslibrary's PAW files with an added f projector. That projector was set by agreement with VASP, so a repeat in VASP isn't wholly independent. "}, "run_times": ["melt and quench of 2 cells with the learned potential PET-MAD, 64 runs (161 atoms): 2,515 to 6,656 s each on 4 vCPUs (AMD EPYC, Intel Xeon).", "r²SCAN relaxation in our DFT code, 128 runs (161 atoms): 128 to 1,848 s each on 16 vCPUs (AMD EPYC, Intel Xeon).", "HSE06 single point in our DFT code, 4 runs (161 atoms): 502 to 836 s each on 16 vCPUs (AMD EPYC, Intel Xeon)."]}